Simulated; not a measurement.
{"formula": "MgZnSeS", "space_group": "R3m", "property": "point defect", "of": {"defect": "Zn vacancy"}, "method": {"name": "DD-RSH-CAM supercell at one k-point, with the atoms held where r²SCAN left them after a search in PBEsol, and corrected for its size", "program": "VASP 6.6.1, with our DFT code for the band gap and the permittivities, and pydefect 0.10.1 for the correction"}, "notes": ["Charges from +4 to −2 were calculated, in a supercell of 48 atoms whose images lie 10.6 Å apart. There, at one mean-value k-point, away from Γ, VASP relaxed 41 defect structures with PBEsol, and then, with r²SCAN, the best at each charge that the defect held. A relaxation stops, often at its first step in the second functional, once it is predicted to gain under 4 meV more in the first or 8 meV in the second, and that gain is counted. One that runs out of steps may have up to 50 meV left. The size correction (after Kumagai and Oba) uses a static permittivity of 7.6 to 7.9 by axis.", "The remaining notes are on the crystal's structure and ground state.", "The gap in r²SCAN is typically 20 to 30% too narrow, by our tests."], "caution": "Some of these results are doubtful; see the notes after them.", "structure": {"cell": {"a": 4.011, "c": 19.619}, "sites": [["Mg", "3a", 0, 0, 0], ["Zn", "3a", 0, 0, 0.4923], ["Se", "3a", 0, 0, 0.8683], ["S", "3a", 0, 0, 0.3731]], "relaxed_in": "r²SCAN", "starting_structure": "a calculated one from the Alexandria database"}, "values": {"host_band_gap_eV": 3.86, "stable_charges": [3, 2, 0, -1, -2], "further_charges_may_be_stable": true, "transition_levels": [{"charges": "+3/+2", "above_valence_band_eV": 0.06, "below_conduction_band_eV": 3.8}, {"charges": "+2/0", "above_valence_band_eV": 1.05, "below_conduction_band_eV": 2.81}, {"charges": "0/-1", "above_valence_band_eV": 1.44, "below_conduction_band_eV": 2.42}, {"charges": "-1/-2", "above_valence_band_eV": 1.59, "below_conduction_band_eV": 2.27}]}, "ground_state": {"method": "r²SCAN", "program": "our DFT code", "energy_above_hull_meV_per_atom": 26, "magnetic_order": "none"}, "notes_on_the_results": {"notes": ["VASP then ran DD-RSH-CAM on seven of the defect's structures and on the perfect cell, with the atoms held. Those are the states that were stable in r²SCAN or might become so. The valence-band top is the perfect cell's highest level, moved by r²SCAN's step from its k-point to the true top, and the gap of 3.9 eV is DD-RSH-CAM's by our DFT code. DD-RSH-CAM's share of exact exchange falls from 100% at short range to 20% at long range, which is the inverse of the crystal's electronic permittivity, and is half way between at 0.4 Å.", "A hybrid can put a charge's structures and spins in another order than r²SCAN does, and tends to favour bonds between anions. So any other one that r²SCAN had relaxed was to be repeated too, if by r²SCAN's differences of energy it would come within 0.2 eV of being stable in DD-RSH-CAM, within 0.5 eV at a charge that DD-RSH-CAM hadn't yet run, or within 0.8 eV where it has more such bonds than r²SCAN's choice. That added two runs, at a charge of +2 and +1. For the charge of +2, a state with one fewer such bond lies 0.03 eV below the first one that DD-RSH-CAM ran, and takes its place. r²SCAN had put it 0.10 eV above its own choice.", "As the Fermi level rises through the gap, the defect's charge goes from +3 to +2, then 0, then −1, then −2. (+3/+2) lies 0.06 eV above the valence-band top and 3.80 eV below the conduction-band bottom. (+2/0) lies 1.05 eV above the valence-band top and 2.81 eV below the conduction-band bottom. It takes more than one electron at once, and there the charge +1 lies at most 1.05 eV higher (which is what a free hole adds to the charge of 0), so the size of any negative U isn't known. (0/−1) lies 1.44 eV above the valence-band top and 2.42 eV below the conduction-band bottom. (−1/−2) lies 1.59 eV above the valence-band top and 2.27 eV below the conduction-band bottom.", "Counting from the valence-band top, the study from r²SCAN's energies, in HSE06's gap of 3.0 eV, has (+2/−1) unsettled at 0.52 eV; (−1/−2) at 1.54 eV. That puts (−1/−2) 1.49 eV below HSE06's conduction-band bottom. That study's energy at a charge of −1 isn't plain r²SCAN's, whose self-interaction tends to spread a carrier. The trapped hole's energy is taken from its orbital, as calculated in the same structure without that carrier.", "At a charge of −2, its nearest S (at first 2.34 Å away) moves about 0.05 Å outwards, and its 3 nearest Se (at first 2.46 Å away) move about 0.1 Å inwards. At a charge of −1, with one unpaired electron and 71% of the atoms' spin on one Se, its nearest S (at first 2.34 Å away) moves by under 0.05 Å on average, and its 3 nearest Se (at first 2.46 Å away) move by up to 0.2 Å outwards and 0.2 Å inwards. At a charge of 0, its nearest S (at first 2.34 Å away) moves about 0.05 Å outwards, and its 3 nearest Se (at first 2.46 Å away) move by up to 0.6 Å inwards, and two Se have formed a bond of 2.43 Å. At a charge of +2, one Se atom nearby moves 2.1 Å, into the empty site, and then has 2 Se at 2.40 Å. At a charge of +3, with one unpaired electron and 91% of the atoms' spin on three Se and one S, one Se atom nearby moves 2.6 Å, into the empty site, and then has 1 S at 2.36 Å and 2 Se at 2.52 Å.", "At a charge of +4, DD-RSH-CAM leaves a force of 0.8 eV/Å, net of any in the perfect cell, on an atom of a localised state that misses being stable by 0.25 eV, so that state might gain up to some tenths of an eV by relaxing. With self-interaction taken out, the study in r²SCAN traps a hole 1.54 eV from the valence-band top, at a charge of −1. Methods can differ by half an eV or more on such a carrier, even on one structure.", "At a charge of 0 or above, the vacancy's holes can bond the anions around it in many ways. So further starting structures brought those anions together, or moved one towards the empty site. The most promising new structures, if any, were also relaxed in r²SCAN, and count where it finds them clearly lower. A still lower one isn't ruled out. That near the valence-band top, and at so high a charge, (+3/+2) may not lie in the gap at all, given the error of the correction for the cell's size.", "At a charge of +3 it has in effect become Se on Zn's site beside a vacancy of Se. No barrier to that change was calculated, so a plain vacancy may persist, with other levels. Only the nearest neighbours are listed, so longer bonds may be left out.", "The charge −1 is stable by only 0.08 eV, which is within this method's error, so it may not be stable at all."], "on_the_method": {"known_error": "This sort of defect wasn't checked systematically, but donors' levels deeper than 0.1 eV were 0.4 eV from measured ones on average, and anion vacancies' 0.2 eV."}}, "run_times": {"this_property": ["Our DFT code, r²SCAN DFPT permittivity and Born charges with their ground state (4 atoms, 196 k-points, further k-points of its own for the field's response): 22 s on 4 vCPUs (AMD EPYC).", "Our DFT code, RPA@r²SCAN dielectric matrix at one q-point with its ground state (4 atoms, 4 k-points, 818 empty bands, 150 eV screening cutoff): 8 s on 4 vCPUs (AMD EPYC).", "Our DFT code, DD-RSH-CAM single point (4 atoms, 108 k-points): 15 s on 16 vCPUs (AMD EPYC).", "Our DFT code, r²SCAN single point (4 atoms, 108 k-points): 4 s on 4 vCPUs (AMD EPYC).", "Our DFT code, HSE06 single point (4 atoms, 108 k-points): 11 s on 16 vCPUs (AMD EPYC).", "Our DFT code, r²SCAN single point with band energies (4 atoms, 196 k-points, bands at 4 k-points): 5 s on 4 vCPUs (AMD EPYC).", "Our DFT code, r²SCAN DFPT Γ-point phonons, permittivity and Born charges with their ground state (4 atoms, 196 k-points, further k-points of its own for the field's response): 27 s on 4 vCPUs (AMD EPYC).", "pydefect, finite-size charge corrections, 56 runs: 1 to 5 s each on 4 vCPUs (AMD EPYC), summing to 2.5 min.", "Its runs, timed or not, include those on the perfect crystal, and the semilocal search for the defect's structures."]}}